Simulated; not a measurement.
{"formula": "BaAl4O7", "space_group": "Pnma", "property": "core-level shift in X-ray photoemission", "of": {"line": "O 1s", "reference": "IrO₂, in space group 136"}, "method": {"name": "r²SCAN without spin–orbit coupling, with a core electron taken out of one atom in a supercell of 96 atoms, and the valence electrons relaxed (ΔSCF). Our own script subtracts the reference crystal's result", "program": "VASP 6.6.1, with our DFT code and pydefect 0.10.1 for a charged supercell's images", "known_error": "In our tests on 16 lines of oxides with a gap, 11 shifts were 0.4 to 1.5 eV above the measured ones, by 1.1 on average, and the others, which were Ti's and those of the narrow-gap Bi₂O₂Se, were up to 0.8 below them."}, "notes": ["The hole leaves the supercell charged. The screening part includes a correction of +0.66 eV for its periodic images, with the electrons' permittivity of 2.8 that our DFT code gives in r²SCAN.", "Counted from the valence band's top, as the known error's measurements of such crystals are too, a shift tells as much of that top as of the atom's charge. Counted from the Fermi level, as most spectra are, the line would lie higher by up to that top's real distance from the conduction band. The top is r²SCAN's, whose error differs between kinds of state, so a small shift between two crystals with unlike tops may be the functional's.", "The sites of O are numbered as the structure lists them, and a value without a site is the mean over its atoms.", "A positive shift is a higher binding energy than the reference's. The initial-state part is from the level's depth in the ground state, and the screening part is positive where the hole is screened less well than in the reference. Satellites, vibrations and surfaces are left out.", "The level's depth is from the crystal's own cell, and the screening part from two runs of the supercell with the same settings, with the hole and without. There the hole's atom is a species of its own, and the others may have softer PAW files.", "The reference was calculated at its measured structure.", "The remaining notes are on the crystal's structure and ground state.", "The gap in r²SCAN is typically 20 to 30% too narrow, by our tests."], "caution": "The crystal's structure or ground state is in some doubt; see the notes after the results.", "values": {"binding_energy_from_the_valence_band_top_eV": 528.52, "binding_energy_shift_eV": -1.48, "initial_state_part_eV": -4.21, "screening_part_eV": 2.73, "binding_energy_from_the_valence_band_top_by_site_eV": {"O1": 528.08, "O2": 528.26, "O3": 528.15, "O4": 529.39}, "binding_energy_shift_by_site_eV": {"O1": -1.92, "O2": -1.74, "O3": -1.85, "O4": -0.61}, "initial_state_part_by_site_eV": {"O1": -4.61, "O2": -4.39, "O3": -4.48, "O4": -3.56}, "screening_part_by_site_eV": {"O1": 2.69, "O2": 2.65, "O3": 2.63, "O4": 2.95}, "counted_from": "the valence band's top", "reference_counted_from": "the Fermi level"}, "structure": {"cell": {"a": 10.263, "b": 12.891, "c": 4.898}, "sites": [["Ba", "4c", 0.1663, 0.25, 0.2266], ["Al", "8d", 0.0922, 0.6319, 0.2937], ["Al", "8d", 0.1569, 0.0016, 0.7997], ["O", "4c", 0.3384, 0.25, 0.7082], ["O", "8d", 0.0693, 0.1162, 0.8025], ["O", "8d", 0.1097, 0.6134, 0.6454], ["O", "8d", 0.1899, 0.5312, 0.1453]], "relaxed_in": "r²SCAN", "starting_structure": "a calculated one from the Materials Project"}, "ground_state": {"method": "r²SCAN", "program": "our DFT code", "energy_above_hull_meV_per_atom": 40, "magnetic_order": "none"}, "notes_on_the_results": {"notes": ["The remaining notes are on the crystal's structure and ground state.", "The crystal's relaxation began in space group Pmc2_1 with 48 atoms in the primitive cell, and ended within 0.03 Å of the higher symmetry of space group Pnma.", "Another structure of this formula, one built by analogy with a form of SrAl₄O₇, in space group C2/c, lies 23 meV per atom below the crystal."]}, "run_times": {"this_property": ["Our DFT code, r²SCAN DFPT permittivity and Born charges with their ground state (48 atoms, 16 k-points): 1.9 min on 16 vCPUs (AMD EPYC).", "pydefect, image-charge correction: 2 s on 4 vCPUs (Intel Xeon).", "Its runs, timed or not, include those on its reference."]}}